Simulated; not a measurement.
{"formula": "C16H15Cl2NO2S", "space_group": "P-1", "property": "spin–orbit splittings at the band edges", "method": {"name": "r²SCAN with spin–orbit coupling", "program": "dft", "known_error": "In our tests on 11 semiconductors with no atom heavier than tellurium, r²SCAN's split-off energies were typically 5% under the measured ones (in Carrier and Wei, arXiv:cond-mat/0403409), while its gaps are usually too narrow, and its spin splittings have had only one test against measurement (Sakano et al., arXiv:1205.3005)."}, "notes": ["The bands, and so the gap, were made self-consistent with spin–orbit coupling, with no atom moved.", "The crystal has an inversion, which with time reversal keeps every level twofold, so no band's spins are split.", "Coordinates of k are in the reciprocal axes of the conventional cell.", "The remaining notes are on the crystal's structure and ground state.", "In a crystal of molecules, the gap in r²SCAN+rVV10 was typically 35 to 45% narrower than by G₀W₀ in our tests."], "values": {"r²SCAN_gap_without_the_coupling_eV": 3.91, "r²SCAN_gap_with_the_coupling_eV": 3.91, "valence_top_at": "zone-boundary point k = (−0.5, 0.5, 0.5)", "conduction_bottom_at": "near k = (0.08, −0.33, 0.25)", "valence_spin_splitting_meV": 0, "valence_spin_splitting_coefficient_α_eV_Å": 0, "conduction_spin_splitting_meV": 0, "conduction_spin_splitting_coefficient_α_eV_Å": 0}, "structure": {"cell": {"a": 8.212, "b": 9.001, "c": 10.551, "alpha": 92.44, "beta": 100.12, "gamma": 92.24}, "sites": [["C", "2i", 0.0398, 0.4113, 0.3381], ["C", "2i", 0.1235, 0.6146, 0.6742], ["C", "2i", 0.1333, 0.9209, 0.1875], ["C", "2i", 0.1724, 0.1331, 0.5953], ["C", "2i", 0.2067, 0.2623, 0.6742], ["C", "2i", 0.2538, 0.1506, 0.1055], ["C", "2i", 0.2682, 0.1001, 0.5024], ["C", "2i", 0.2783, 0.0136, 0.1619], ["C", "2i", 0.3379, 0.3598, 0.6603], ["C", "2i", 0.3859, 0.4968, 0.7474], ["C", "2i", 0.3859, 0.2386, 0.081], ["C", "2i", 0.3991, 0.1969, 0.4879], ["C", "2i", 0.4263, 0.9474, 0.8301], ["C", "2i", 0.4335, 0.326, 0.5667], ["C", "2i", 0.4396, 0.9654, 0.1924], ["C", "2i", 0.4541, 0.8109, 0.8853], ["H", "2i", 0.037, 0.9916, 0.2115], ["H", "2i", 0.0708, 0.0572, 0.6066], ["H", "2i", 0.0794, 0.8522, 0.1014], ["H", "2i", 0.1254, 0.3745, 0.4194], ["H", "2i", 0.1315, 0.288, 0.7465], ["H", "2i", 0.1296, 0.1898, 0.0827], ["H", "2i", 0.1694, 0.8454, 0.2647], ["H", "2i", 0.2416, -0.0009, 0.4416], ["H", "2i", 0.3016, 0.985, 0.8063], ["H", "2i", 0.365, 0.3448, 0.0378], ["H", "2i", 0.4562, 0.466, 0.8395], ["H", "2i", 0.4738, 0.1714, 0.4154], ["H", "2i", 0.4664, 0.5717, 0.7038], ["H", "2i", 0.461, 0.8586, 0.2348], ["H", "2i", 0.463, 0.5993, 0.4429], ["O", "2i", 0.1407, 0.7852, 0.8999], ["O", "2i", 0.3343, 0.6077, 0.0153], ["N", "2i", 0.2416, 0.5754, 0.7768], ["S", "2i", 0.2837, 0.6974, 0.9069], ["Cl", "2i", 0.1289, 0.5021, 0.2266], ["Cl", "2i", 0.1956, 0.709, 0.5506]], "relaxed_in": "r²SCAN+rVV10", "starting_structure": "a measured one from the Crystallography Open Database"}, "ground_state": {"method": "r²SCAN+rVV10", "program": "dft", "energy_above_hull_meV_per_atom": 267, "magnetic_order": "none"}, "notes_on_the_results": {"notes": ["Without the coupling, neither edge is a threefold level that lies clear of the other bands, so no split-off energy is given."]}, "run_times": {"this_property": ["r²SCAN single point, 2 runs (74 atoms): 9 s (18 k-points) and 21 s (48 k-points) on 16 vCPUs (AMD EPYC).", "r²SCAN single point with band energies, 2 runs (74 atoms, 18 k-points): 43 s (bands at 83 k-points) and 75 s (bands at 63 k-points) on 16 vCPUs.", "r²SCAN+SOC single point with band energies (74 atoms, 18 k-points, with a search for the band edges over many further k-points): 61 s on 16 vCPUs (Intel Xeon).", "Together these used 56 vCPU-minutes."]}}